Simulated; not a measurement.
{"formula": "Sc5MgIr4", "space_group": "P4/mmm", "property": "relaxed structure and formation energy", "method": {"name": "r²SCAN", "program": "our DFT code", "known_error": "On alloys and other crystals with few anions or none in our tests, it missed measured formation enthalpies by 0.05 eV per atom and volumes by 1.5% on average. Its competing phases and elements may have used any of our builds. Put on one zero, their energies agreed within 0.13 meV per atom in nine of ten, but about one magnetic run in fifty ended in another state."}, "notes": ["DFT took every step of the relaxation. No distortion of lower symmetry was looked for, except any that an order of spins or orbitals brings, so the crystal may be unstable against one.", "The values with spin–orbit coupling rest on a further run, with no atom moved. All the others leave it out. In our tests on six compounds, our DFT code and VASP differed by 0.01 eV per atom on average in the coupling's effect on the formation energy.", "The hull is built from a list of measured and predicted phases of these elements, in the same method. Most of those were relaxed by a learned potential and then loosely by DFT, which in a few left the potential's cell as it was.", "In our tests the cohesive energies of 22 transition metals missed by 0.4 eV per atom on average, and a compound carries its elements' errors in proportion.", "The states at the Fermi level are averaged over about 0.1 eV.", "A label such as Sc1 counts that element's sites, in the structure's order.", "The formation energy is relative to hcp Sc (ferromagnetic in r²SCAN, unlike the real metal; the moments lower that metal by about 40 meV per Sc atom), hcp Mg and fcc Ir.", "Our list of phases has no other structure of this formula, so none was compared."], "caution": "Some of these results are doubtful; see the notes after them.", "structure": {"cell": {"a": 3.215, "c": 17.286}, "sites": [["Sc", "1a", 0, 0, 0], ["Sc", "2g", 0, 0, 0.1866], ["Sc", "2g", 0, 0, 0.3722], ["Mg", "1d", 0.5, 0.5, 0.5], ["Ir", "2h", 0.5, 0.5, 0.0938], ["Ir", "2h", 0.5, 0.5, 0.2833]], "relaxed_in": "r²SCAN", "before_relaxation": {"source": "a calculated one from the Alexandria database", "space_group": "P4/mmm", "cell": {"a": 3.246, "c": 17.141}, "sites": [["Sc", "1a", 0, 0, 0], ["Sc", "2g", 0, 0, 0.1885], ["Sc", "2g", 0, 0, 0.3748], ["Mg", "1d", 0.5, 0.5, 0.5], ["Ir", "2h", 0.5, 0.5, 0.0946], ["Ir", "2h", 0.5, 0.5, 0.2859]]}}, "values": {"formation_energy_eV_per_atom": -0.918, "energy_above_hull_meV_per_atom": 31, "cohesive_energy_eV_per_atom": 5.95, "band_gap_eV": 0.0, "states_at_fermi_level_per_eV_per_atom": 0.37, "unenhanced_sommerfeld_coefficient_mJ_per_K2_per_mol_of_atoms": 0.88, "density_g_per_cm3": 9.46, "volume_Å3_per_atom": 17.87, "magnetic_order": "none", "formation_energy_with_spin_orbit_eV_per_atom": -0.904, "band_gap_with_spin_orbit_eV": 0.0, "states_at_fermi_level_with_spin_orbit_per_eV_per_atom": 0.37, "dimensions_of_bonding": 3, "is_polar": false, "nearest_neighbours_Å": {"Sc–Ir": 2.74, "Sc–Mg": 3.17}, "neighbours": {"Sc1": "8 Ir at 2.79 Å and 6 Sc (4 at 3.22 and 2 at 3.23 Å)", "Sc2": "8 Ir (4 at 2.78 and 4 at 2.82 Å) and 6 Sc (1 at 3.21, 4 at 3.22 and 1 at 3.23 Å)", "Sc3": "4 Ir at 2.74 Å, 4 Mg at 3.17 Å and 5 Sc (1 at 3.21 and 4 at 3.22 Å)", "Mg": "8 Sc at 3.17 Å and 4 Mg at 3.22 Å [cuboctahedron]", "Ir1": "8 Sc (4 at 2.78 and 4 at 2.79 Å) and 6 Ir (4 at 3.22, 1 at 3.24 and 1 at 3.27 Å)", "Ir2": "8 Sc (4 at 2.74 and 4 at 2.82 Å) and 5 Ir (4 at 3.22 and 1 at 3.27 Å)"}, "shortest_distances_of_other_pairs_Å": {"Mg–Ir": 3.75}, "lowest_mixture_of_other_formulas": [{"formula": "Sc4MgIr3", "space_group": "R-3m", "share_of_atoms": 0.8, "formation_energy_eV_per_atom": -0.906, "structure_is_by_analogy": true}, {"formula": "ScIr", "space_group": "Pm-3m", "share_of_atoms": 0.2, "formation_energy_eV_per_atom": -1.122, "structure_is_from": "the Materials Project"}], "energy_above_that_mixture_meV_per_atom": 31, "lower_form_from_a_second_start": {"space_group": "P4/mmm", "cell": {"a": 3.149, "c": 18.469}, "sites": [["Sc", "1a", 0, 0, 0], ["Sc", "2g", 0, 0, 0.1792], ["Sc", "2g", 0, 0, 0.3591], ["Mg", "1d", 0.5, 0.5, 0.5], ["Ir", "2h", 0.5, 0.5, 0.0901], ["Ir", "2h", 0.5, 0.5, 0.2725]]}}, "notes_on_the_results": {"notes": ["Started from a learned potential's guess instead, DFT relaxes the crystal into another form, with space group P4/mmm and 18.31 Å³ per atom, which is 6 meV per atom lower, and which the energy above the hull doesn't count.", "Neighbours in that form: Sc1 has 8 Ir at 2.78 Å and 6 Sc (4 at 3.15 and 2 at 3.31 Å). Sc2 has 8 Ir (4 at 2.77 and 4 at 2.81 Å) and 6 Sc (4 at 3.15, 1 at 3.31 and 1 at 3.32 Å). Sc3 has 4 Ir at 2.74 Å, 5 Sc (4 at 3.15 and 1 at 3.32 Å) and 4 Mg at 3.43 Å. Mg has 4 Mg at 3.15 Å and 8 Sc at 3.43 Å [cuboctahedron]. Ir1 has 8 Sc (4 at 2.77 and 4 at 2.78 Å) and 4 Ir at 3.15 Å. Ir2 has 8 Sc (4 at 2.74 and 4 at 2.81 Å) and 4 Ir at 3.15 Å.", "The other values and the later notes are of the crystal, and not of that form.", "The relaxed crystal is itself among the listed phases, one from Alexandria.", "No lower state came from starting with parallel or opposed spins. The relaxation ended with a net 0.07 μB in its cell of 10 atoms, which counts as only a trace, so the final run had no spin."]}, "run_times": {"relaxation_and_ground_state": ["The learned potential PET-MAD, first guess at the structure, which DFT may not use (10 atoms): 17 s on 4 vCPUs (Intel Xeon).", "Our DFT code, r²SCAN single point, 14 runs (10 atoms): from 6 s (200 k-points, light settings) to 41 s (196 k-points, spin-polarised, light settings) on 4 vCPUs, summing to 5.0 min.", "Our DFT code, r²SCAN single point, 4 runs (20 atoms, spin-polarised, light settings): from 8 s to 34 s (both of those: 128 k-points) on 16 vCPUs, summing to 85 s.", "Our DFT code, r²SCAN relaxation, 5 runs (10 atoms): from 8 s (98 k-points, spin-polarised, 4 steps) to 20 s (256 k-points, spin-polarised, 6 steps) on 16 vCPUs (AMD EPYC), summing to 63 s.", "Our DFT code, r²SCAN single point with band energies (10 atoms, 288 k-points, bands at 145 k-points): 16 s on 16 vCPUs (Intel Xeon).", "Our DFT code, r²SCAN single point with density of states (10 atoms, 98 k-points, 784-point k-mesh for the density of states): 23 s on 4 vCPUs (Intel Xeon).", "Our DFT code, r²SCAN+SOC single point with density of states (10 atoms, 98 k-points, 784-point k-mesh for the density of states): 33 s on 16 vCPUs (Intel Xeon).", "Together these used 75 vCPU-minutes."]}}